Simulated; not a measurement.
{"film": "amorphous In–Ga–Zn oxide (In:Ga:Zn = 1:3:6)", "defect": "one added O", "series": "Added O atoms in amorphous In–Ga–Zn oxide (In:Ga:Zn = 1:3:6), from site to site", "method": "Plane-wave PAW DFT in our DFT code, at the one k-point (¼, ¼, ¼) and at the film's own fixed lattice. r²SCAN found the structures, with the middle of a smooth cutoff at 330 eV in the searches and then at 540 eV. HSE06, DD-PBE0 and HISS are single points at those structures, at 510 eV. DD-PBE0 has 1/ε∞ = 0.288 of exact exchange, by the film's calculated ε∞, and HISS is a double range-separated hybrid. An even number of electrons was relaxed without spin, and then tested for a lower magnetic state in r²SCAN, but in the hybrids only at a peroxide's saddles with a narrow gap. \"HSE06, relaxed\" is no single point, but has each structure converged again in HSE06. At each charge DFT relaxed starting structures about the site. Where a first round of those gave a form of the wanted sort, with an even number of electrons, a learned potential proposed more. The lowest form of that sort was taken, which needn't be the lowest in the cell. Where hops were searched, it then settled, step by step, into any lower minimum that it reaches with its charge kept, either over less than 0.2 eV or, if that minimum is no hop away, by a way no higher than its lowest hop. The film wasn't annealed about it. At −2 the added O is an oxide ion like the rest, and is taken to be the one that is left over when all O are matched to the perfect film's sites by the least movement. At 0 two O are bonded, as a peroxide. The first starts lay within about 3.5 Å of the chosen O, and were followed wherever they relaxed to. The charge −1, which has one hole within 4.2 Å of the added O, was searched from their forms. A single hole counts as trapped if two atoms have at least 0.45 of its spin in r²SCAN, by Hirshfeld's moments. r²SCAN tends to spread a hole, and to distort the film too little about it. It may find none where a hybrid would, and the hybrids' single points may bind one too weakly. That, or a missed form, would make the correlation energy U too low. So a hole was also relaxed in HSE06 directly, with the metals pushed back from one O near the defect, and the spin set there. It began from r²SCAN's lowest minimum, or from the form with no hole, and r²SCAN's starts may include its result. In \"HSE06, relaxed\", levels and comparisons between sites take the lower of the two forms, unless that hole went over 4.2 Å away. Where it's over 0.1 eV the lower, those comparisons leave out the other methods' values that involve this charge, as a film's means always do. They leave out those values in every method where HSE06's hole didn't stay at the defect, and r²SCAN's lies over 0.2 eV above one that spread or went elsewhere. A formation energy has the Fermi level at the same method's conduction edge, counts O from ½O₂ at rest, and has Kumagai and Oba's correction for a charge's images. A level (q/q′) is the Fermi level at which those charges' lowest forms tie. Unless they say otherwise, levels are counted from the same method's conduction edge in the perfect cell, with its atoms at rest, so a positive one is in the band. The valence edge is that cell's highest filled level, and a level under it means that the holes would rather be in the band. Two charges' forms may lie at different places, and what is calculated from both then includes the energy of that move. The edges are from a 2×2×2 mesh through Γ. Electrons that spread over more than a quarter of the atoms are the band's, and give no value. Atoms' charges and spins, lengths and harmonic wavenumbers are r²SCAN's, the last with all but the defect's own atoms held. A free energy adds the ideal gases, those atoms' modes and an O₂'s spin states, less the chosen O's three modes for each O of the film that those atoms include or replace, and no other change in the film's vibrations or edges. To see whether the glass itself had relaxed, each of r²SCAN's forms was undone and relaxed, which can miss a gain. A form one hop away wasn't, and may include one. It's the end of a hop that was recorded, and others may end lower. In, Ga and Zn count as bonded to O, F or N within 2.65, 2.35 and 2.5 Å, and to Cl within 0.35 more. Two anions are bonded within 2.1 Å, or 2.3 with Cl. A metal's count of O leaves out an added O₂. Its bond to O is broken or made if it passes that length by 0.15 Å on both sides. Coordinates are in Å from the middle of the defect's anions, or from the O that has most of a lone hole, as are a form's distances to the chosen site and to other forms. The film's change leaves out any atom that is added or taken out, with its bonds.", "film's_making": "The film is modelled by 8 cubic, periodic and stoichiometric cells of 154 atoms, with no surface and no hydrogen of their own. A learned potential cooled each from a melt, at 10 K/ps from 1,900 to 700 K, at no pressure. r²SCAN relaxed the cells to zero pressure, though a cube keeps a shear stress of about 1 GPa, and aged them: it put a vacancy (neutral, and +2) or a proton at each O, or a hydride beside each metal atom, relaxed, undid that and relaxed again, and kept any form that was over 0.04 eV lower with no O–O or metal–metal bond. A wider search can still find lower ones. A sputtered or ALD film isn't made so, and its structure may differ.", "known_errors": "At 30 sites of ten such defects in three compositions, r²SCAN's search was repeated with up to twice the starts and other random shakes. Of their 55 forms, 51 kept their energy within 0.05 eV. The other four differed by 0.3 to 0.5 eV (20 to 35% of r²SCAN's mean gap), two each way, so a search can miss a lower form. In cells four times as large, relaxed again in r²SCAN at the lower cutoff and with no new search, 55 formation energies moved by 0.13 eV, and 39 levels by 0.12 (root mean squares; both about 9% of that gap). Those of charged added O, of two holes and of two trapped electrons moved by up to 0.5. At the same structures, 16 r²SCAN levels differed in VASP by 0.04 eV, and 47 formation energies by 0.08 (root mean squares; 3 and 6% of that gap). From each method's conduction edge, 27 two-electron levels of added O, and of N, F or Cl in an O's place, lay on average 0.60 eV higher in r²SCAN than in the RPA with G₀W₀'s edge, and 0.42 higher in HSE06 (20 and 14% of G₀W₀'s gap). DD-PBE0's and HISS's differed from the RPA's by 2 and 4% of it (root mean squares).", "lab_check": "No energy or level of this defect in an amorphous film was compared with a measurement, so those and their trends with composition are unchecked. We found no sound measured energy of a peroxide of In, Ga or Zn. In crystals, the enthalpies of making Li₂O₂, SrO₂ and BaO₂ from their metals' oxides and O₂ were compared with measured ones, at 298 K and with r²SCAN's harmonic modes. HSE06's were too high by 0.29 eV for each added O (a root mean square; 49% of their size), which misses our bar of 0.2 eV, DD-PBE0's by 49%, HISS's by 41% and r²SCAN's by 27%. HSE06's changes between metals were off by 17% of the measured changes, within our bar of 50%. HSE06's gap of amorphous InGaZnO₄ is 21% under measured ones, and DD-PBE0's and HISS's are 8 to 9% over.", "cell": {"atoms": "In7 Ga21 Zn42 O84", "side_Å": 12.38, "film's_density_g/cm³": 5.44}, "site": "cell 2, site 80, an O that was chosen at random, apart from its cell's others", "cell's_gap_eV": {"r²SCAN": 1.45, "HSE06": 2.64, "DD-PBE0": 3.71, "HISS": 3.54, "HSE06, relaxed": 2.67}, "calculated_static_permittivity_in_the_correction": 11.7, "charges": [{"charge": "0", "starting_structures": "45", "it_is": "a peroxide ion", "bonds": ["O–O at 1.501 Å"], "its_anions": [{"atom": "O", "its_metals_(and_how_many_O_each_has)": "Ga at 2.25 Å (5 O), In at 2.27 Å (5 O)", "Bader_charge_e": -0.68}, {"atom": "O", "its_metals_(and_how_many_O_each_has)": "Ga at 1.92 Å (4 O), Zn at 2.03 Å (4 O), Zn at 2.27 Å (4 O)", "Bader_charge_e": -0.77}], "from_the_chosen_site_Å": 0.66, "film's_change": {"furthest_move": "Ga by 0.30 Å"}, "atoms_within_3.5_Å_xyz": "O -0.55 -0.03 0.51; O 0.55 0.03 -0.51; Ga 2.21 -0.02 0.45; Zn 0.29 -1.72 -1.51; In -2.29 0.26 -0.91; O 1.59 -1.28 1.64; Zn 0.37 1.70 -2.03; Ga -0.13 -1.03 2.48; O -1.61 -1.61 -1.70; O -1.32 1.10 -2.61; Zn -1.87 1.43 2.18; O -2.57 1.95 0.39; O -1.82 -0.38 2.74; O 0.67 3.16 -0.78; O 2.68 1.53 1.25; Zn -0.84 3.35 0.42", "its_own_atoms'_wavenumbers_cm⁻¹": [808, 544, 411, 359, 266, 202], "formation_energy_eV": {"r²SCAN": 0.61, "HSE06": 0.84, "DD-PBE0": 0.84, "HISS": 0.8, "HSE06, relaxed": 0.82}, "to_add_for_a_free_energy_eV": {"against": "0.2 bar of O₂"}}, {"charge": "−1", "starting_structures": "8", "its_anions": [{"atom": "O", "its_metals_(and_how_many_O_each_has)": "Ga at 1.95 Å (5 O), Zn at 2.08 Å (5 O), In at 2.22 Å (5 O)", "Bader_charge_e": -0.97, "spin": 0.55}], "atoms_with_at_least_0.1_of_the_hole's_spin": [{"atom": "O", "its_metals_(and_how_many_O_each_has)": "Ga at 1.95 Å (5 O), Zn at 2.08 Å (5 O), In at 2.22 Å (5 O)", "Bader_charge_e": -0.97, "spin": 0.55, "is_the_defect's_own_atom": true}, {"atom": "O", "its_metals_(and_how_many_O_each_has)": "Ga at 1.83 Å (4 O), Zn at 1.93 Å (4 O), Zn at 2.00 Å (4 O)", "Bader_charge_e": -1.19, "spin": 0.21, "from_the_first_Å": 2.32, "is_the_defect's_own_atom": false}, {"atom": "O", "its_metals_(and_how_many_O_each_has)": "Ga at 1.88 Å (5 O), Zn at 1.91 Å (5 O), Zn at 1.94 Å (5 O)", "Bader_charge_e": -1.22, "spin": 0.17, "from_the_first_Å": 2.42, "is_the_defect's_own_atom": false}], "from_the_chosen_site_Å": 1.96, "film's_change": {"furthest_move": "O by 0.61 Å", "move_over_0.5_Å": "1 O"}, "atoms_within_3.5_Å_xyz": "O 0.00 0.00 0.00; Ga 0.70 -0.95 1.56; Zn -0.96 1.40 1.21; In -1.26 0.32 -1.80; O 1.53 0.15 -1.73; O -0.92 -0.26 2.22; O -1.65 2.07 -0.57; O 2.45 -1.20 0.65; Ga 2.97 0.07 -0.60; O -0.69 -1.56 -2.64; Zn 1.22 -1.61 -2.44; O 0.58 -2.81 1.43; O 0.47 2.94 1.39; O -2.46 -2.18 -0.69; Zn 0.06 3.37 -0.55", "formation_energy_eV": {"r²SCAN": -0.08, "HSE06": 0.21, "DD-PBE0": -0.23, "HISS": -0.16, "HSE06, relaxed": 0.16}, "of_which_the_images'_correction_in_r²SCAN_eV": 0.13, "the_hole_as_it_relaxed_in_HSE06_directly,_with_that_method's_lengths_and_spins": {"its_anions": [{"atom": "O", "its_metals_(and_how_many_O_each_has)": "Ga at 1.98 Å (5 O), Zn at 2.17 Å (5 O), In at 2.22 Å (5 O)", "spin": 0.66}], "atoms_with_at_least_0.1_of_the_hole's_spin": [{"atom": "O", "its_metals_(and_how_many_O_each_has)": "Ga at 1.98 Å (5 O), Zn at 2.17 Å (5 O), In at 2.22 Å (5 O)", "spin": 0.66, "is_the_defect's_own_atom": true}, {"atom": "O", "its_metals_(and_how_many_O_each_has)": "Ga at 1.82 Å (4 O), Zn at 1.93 Å (4 O), Zn at 2.00 Å (4 O)", "spin": 0.18, "from_the_first_Å": 2.27, "is_the_defect's_own_atom": false}, {"atom": "O", "its_metals_(and_how_many_O_each_has)": "Ga at 1.86 Å (5 O), Zn at 1.91 Å (5 O), Zn at 1.93 Å (5 O)", "spin": 0.13, "from_the_first_Å": 2.4, "is_the_defect's_own_atom": false}], "from_the_chosen_site_Å": 1.92, "from_the_other_charges'_forms_Å": {"0": 1.3, "−2": 3.7}, "film's_change": {"furthest_move": "O by 0.54 Å", "move_over_0.5_Å": "1 O"}, "formation_energy_eV": {"HSE06, relaxed": 0.16}}}, {"charge": "−2", "starting_structures": "39", "it_is": "an oxide ion", "its_anions": [{"atom": "O", "its_metals_(and_how_many_O_each_has)": "Zn at 2.00 Å (4 O), Zn at 2.09 Å (4 O), Zn at 2.10 Å (4 O), Zn at 2.12 Å (5 O), Zn at 2.24 Å (5 O)", "Bader_charge_e": -1.29}], "from_the_chosen_site_Å": 5.09, "film's_change": {"furthest_move": "O by 1.21 Å", "move_over_0.5_Å": "2 O and 1 Zn", "bonds_broken": "2 Zn–O", "bonds_made": "1 Zn–O"}, "atoms_within_3.5_Å_xyz": "O 0.00 0.00 0.00; Zn -0.70 0.98 1.60; Zn -0.82 -1.81 0.64; Zn 1.90 -0.17 0.86; Zn 0.44 1.72 -1.16; Zn -1.27 -0.63 -1.73; O 2.39 0.44 -0.90; O -1.71 -0.64 1.86; O -1.33 1.32 -1.95; O 1.36 0.87 2.46; O -1.89 -2.35 -0.92; O 0.18 -1.59 -2.75; In 2.21 -1.12 -2.23; O 2.48 -1.90 1.47", "its_own_atoms'_wavenumbers_cm⁻¹": [470, 377, 324], "highest_filled_Kohn–Sham_level,_where_it's_over_the_valence_edge_and_lies_at_the_defect,_from_the_conduction_edge_eV": {"r²SCAN": -0.85, "HSE06": -1.99, "DD-PBE0": -3.05, "HISS": -2.89, "HSE06, relaxed": -2.04}, "formation_energy_eV": {"r²SCAN": -0.78, "HSE06": -1.02, "DD-PBE0": -1.97, "HISS": -2.03, "HSE06, relaxed": -1.07}, "of_which_the_images'_correction_in_r²SCAN_eV": 0.48, "to_add_for_a_free_energy_eV": {"against": "0.2 bar of O₂", "100 °C": 0.38}}], "between_the_charges'_forms_in_r²SCAN_Å": {"0 and −1": 1.3, "0 and −2": 4.7, "−1 and −2": 3.7}, "levels_from_the_conduction_edge_eV": {"(0/−2)": {"r²SCAN": -0.69, "HSE06": -0.93, "DD-PBE0": -1.4, "HISS": -1.42, "HSE06, relaxed": -0.94}, "(0/−1)": {"r²SCAN": -0.68, "HSE06": -0.63, "DD-PBE0": -1.07, "HISS": -0.96, "HSE06, relaxed": -0.66}, "(−1/−2)": {"r²SCAN": -0.7, "HSE06": -1.22, "DD-PBE0": -1.74, "HISS": -1.87, "HSE06, relaxed": -1.23}}, "those_levels_over_the_valence_edge_eV": {"(0/−2)": {"r²SCAN": 0.76, "HSE06": 1.71, "DD-PBE0": 2.31, "HISS": 2.12, "HSE06, relaxed": 1.73}, "(0/−1)": {"r²SCAN": 0.77, "HSE06": 2.01, "DD-PBE0": 2.65, "HISS": 2.57, "HSE06, relaxed": 2.01}, "(−1/−2)": {"r²SCAN": 0.75, "HSE06": 1.42, "DD-PBE0": 1.97, "HISS": 1.66, "HSE06, relaxed": 1.44}}, "correlation_energy_U,_the_second_electron's_level_less_the_first's_eV": {"r²SCAN": -0.02, "HSE06": -0.59, "DD-PBE0": -0.68, "HISS": -0.91, "HSE06, relaxed": -0.56}, "stablest_of_these_charges_at_the_conduction_edge,_before_any_hop": {"r²SCAN": "−2", "HSE06": "−2", "DD-PBE0": "−2", "HISS": "−2", "HSE06, relaxed": "−2"}, "those_methods_agree_on_it": true, "note_on_the_runs": "A run of rough relaxations has up to four, with the time of all and the steps of the longest.", "run_times": ["rough r²SCAN relaxations of a search, in our DFT code, 34 runs (154 to 155 atoms): 113 to 774 s each on 4 vCPUs (AMD EPYC, Intel Xeon).", "relaxations with a learned potential, and not DFT, 2 runs (155 atoms): 5 to 6 s each on one shared H100.", "r²SCAN relaxation and single point, in our DFT code, 3 runs (155 atoms): 308 to 357 s each on 8 vCPUs (AMD EPYC 9755).", "single points in HSE06, DD-PBE0, HISS, with the search for lower states, in our DFT code, 3 runs (155 atoms): 38 to 104 s each on one H100.", "HSE06 relaxation and single point, in our DFT code, 4 runs (155 atoms): 21 to 49 s each on one H100.", "r²SCAN force constants by finite differences, in our DFT code, 3 runs (154 to 155 atoms): 166 to 477 s each on 8 vCPUs (AMD EPYC, AMD EPYC 9755).", "the molecule O₂ in each method, in our DFT code (2 atoms): 270 s on 8 vCPUs (AMD EPYC).", "rough r²SCAN relaxations of a search, in our DFT code (154 atoms): 44 s on 8 vCPUs (AMD EPYC).", "r²SCAN relaxation and single point, in our DFT code (154 atoms): 11 s on one H200.", "single points in HSE06, DD-PBE0, HISS, with the search for lower states, in our DFT code (154 atoms): 33 s on one H200.", "HSE06 relaxation and single point, in our DFT code (154 atoms): 37 s on one H200.", "single points in r²SCAN, HSE06, DD-PBE0, HISS, with the search for lower states, in our DFT code (154 atoms): 103 s on one H200.", "single points in HSE06, with the search for lower states, in our DFT code (154 atoms): 30 s on one H200."]}